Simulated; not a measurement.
{"formula": "MgTi2O4", "space_group": "P1", "property": "electric field gradients and quadrupole couplings", "method": {"name": "r²SCAN+U (U = 1.4 eV on Ti)", "program": "dft", "known_error": "In our tests on 74 crystals, none a known magnet or with a U, 83 quadrupole couplings lay typically 10% from the measured ones, but small ones can be far off, and in four salts with nearly degenerate d orbitals Fe's Mössbauer splittings were mostly 1.6 to 3 times too large."}, "notes": ["The gradients are for atoms at rest. Vzz is the tensor's principal value of largest size. A coupling is the size of eQVzz/h, for the isotope's tabulated quadrupole moment Q (Stone, IAEA, INDC(NDS)-0833, 2021). A site's number counts its element's sites in the structure's order.", "The gradients are those of the magnetic state, whose order, uneven filling of the orbitals or slight distortion can give a site a gradient or an asymmetry that the structure's symmetry forbids. Where it makes a site's atoms differ, the largest is given. An NQR line leaves out the hyperfine field of that order, which would split it.", "The remaining notes are on the crystal's structure and ground state.", "r²SCAN+U can choose the wrong magnetic order, or give one to a crystal that really has none.", "A U can give moments to a compound with one d electron that really has none, as it does the metal SrVO₃, and VO₂, whose ions really pair.", "With a U, an order of the d orbitals can distort a crystal far more than it really does."], "caution": "Some of these results are doubtful; see the notes after them.", "values": {"sites": {"Mg1": {"Vzz_1e21_V_per_m2": 0.7, "asymmetry": 0.15, "isotope": "25Mg", "quadrupole_coupling_size_MHz": 3.38, "highest_NQR_line_MHz": 1.01}, "Mg2": {"Vzz_1e21_V_per_m2": 0.45, "asymmetry": 0.56, "isotope": "25Mg", "quadrupole_coupling_size_MHz": 2.16, "highest_NQR_line_MHz": 0.616}, "Mg3": {"Vzz_1e21_V_per_m2": -0.084, "asymmetry": 0.75, "isotope": "25Mg", "quadrupole_coupling_size_MHz": 0.404, "highest_NQR_line_MHz": 0.111}, "Mg4": {"Vzz_1e21_V_per_m2": -0.55, "asymmetry": 0.07, "isotope": "25Mg", "quadrupole_coupling_size_MHz": 2.65, "highest_NQR_line_MHz": 0.795}, "Mg5": {"Vzz_1e21_V_per_m2": -0.48, "asymmetry": 0.83, "isotope": "25Mg", "quadrupole_coupling_size_MHz": 2.32, "highest_NQR_line_MHz": 0.633}, "Mg6": {"Vzz_1e21_V_per_m2": -0.53, "asymmetry": 0.06, "isotope": "25Mg", "quadrupole_coupling_size_MHz": 2.54, "highest_NQR_line_MHz": 0.762}, "Mg7": {"Vzz_1e21_V_per_m2": 0.64, "asymmetry": 0.44, "isotope": "25Mg", "quadrupole_coupling_size_MHz": 3.07, "highest_NQR_line_MHz": 0.891}, "Mg8": {"Vzz_1e21_V_per_m2": 0.28, "asymmetry": 0.95, "isotope": "25Mg", "quadrupole_coupling_size_MHz": 1.36, "highest_NQR_line_MHz": 0.362}, "Ti1": {"Vzz_1e21_V_per_m2": 4.36, "asymmetry": 0.41, "Vzz_axis": "at 25° to its shortest bond (to O)", "isotope": "49Ti", "quadrupole_coupling_size_MHz": 26.0, "highest_NQR_line_MHz": 5.48}, "Ti2": {"Vzz_1e21_V_per_m2": 5.56, "asymmetry": 0.08, "Vzz_axis": "at 51° to its shortest bond (to O)", "isotope": "49Ti", "quadrupole_coupling_size_MHz": 33.2, "highest_NQR_line_MHz": 7.11}, "Ti3": {"Vzz_1e21_V_per_m2": -3.36, "asymmetry": 0.58, "Vzz_axis": "at 65° to its shortest bond (to O)", "isotope": "49Ti", "quadrupole_coupling_size_MHz": 20.1, "highest_NQR_line_MHz": 4.15}, "Ti4": {"Vzz_1e21_V_per_m2": 4.02, "asymmetry": 0.84, "Vzz_axis": "at 26° to its shortest bond (to O)", "isotope": "49Ti", "quadrupole_coupling_size_MHz": 24.0, "highest_NQR_line_MHz": 4.75}, "Ti5": {"Vzz_1e21_V_per_m2": 5.47, "asymmetry": 0.36, "Vzz_axis": "at 24° to its shortest bond (to O)", "isotope": "49Ti", "quadrupole_coupling_size_MHz": 32.7, "highest_NQR_line_MHz": 6.9}, "Ti6": {"Vzz_1e21_V_per_m2": 6.12, "asymmetry": 0.21, "Vzz_axis": "at 52° to its shortest bond (to O)", "isotope": "49Ti", "quadrupole_coupling_size_MHz": 36.6, "highest_NQR_line_MHz": 7.8}, "Ti7": {"Vzz_1e21_V_per_m2": 3.59, "asymmetry": 0.38, "Vzz_axis": "at 24° to its shortest bond (to O)", "isotope": "49Ti", "quadrupole_coupling_size_MHz": 21.4, "highest_NQR_line_MHz": 4.52}, "Ti8": {"Vzz_1e21_V_per_m2": 4.13, "asymmetry": 0.43, "Vzz_axis": "at 23° to its shortest bond (to O)", "isotope": "49Ti", "quadrupole_coupling_size_MHz": 24.7, "highest_NQR_line_MHz": 5.19}, "Ti9": {"Vzz_1e21_V_per_m2": 5.64, "asymmetry": 0.2, "Vzz_axis": "at 51° to its shortest bond (to O)", "isotope": "49Ti", "quadrupole_coupling_size_MHz": 33.7, "highest_NQR_line_MHz": 7.19}, "Ti10": {"Vzz_1e21_V_per_m2": -4.68, "asymmetry": 0.61, "Vzz_axis": "towards a neighbouring O", "isotope": "49Ti", "quadrupole_coupling_size_MHz": 28.0, "highest_NQR_line_MHz": 5.75}, "Ti11": {"Vzz_1e21_V_per_m2": 6.89, "asymmetry": 0.01, "Vzz_axis": "at 57° to its shortest bond (to O)", "isotope": "49Ti", "quadrupole_coupling_size_MHz": 41.1, "highest_NQR_line_MHz": 8.82}, "Ti12": {"Vzz_1e21_V_per_m2": -3.12, "asymmetry": 0.97, "isotope": "49Ti", "quadrupole_coupling_size_MHz": 18.6, "highest_NQR_line_MHz": 3.59}, "Ti13": {"Vzz_1e21_V_per_m2": 3.57, "asymmetry": 0.87, "Vzz_axis": "at 23° to its shortest bond (to O)", "isotope": "49Ti", "quadrupole_coupling_size_MHz": 21.3, "highest_NQR_line_MHz": 4.19}, "Ti14": {"Vzz_1e21_V_per_m2": -1.51, "asymmetry": 0.63, "Vzz_axis": "at 35° to its shortest bond (to O)", "isotope": "49Ti", "quadrupole_coupling_size_MHz": 9.02, "highest_NQR_line_MHz": 1.85}, "Ti15": {"Vzz_1e21_V_per_m2": -0.64, "asymmetry": 0.1, "Vzz_axis": "at 58° to its shortest bond (to O)", "isotope": "49Ti", "quadrupole_coupling_size_MHz": 3.82, "highest_NQR_line_MHz": 0.818}, "Ti16": {"Vzz_1e21_V_per_m2": 4.66, "asymmetry": 0.06, "Vzz_axis": "towards a neighbouring O", "isotope": "49Ti", "quadrupole_coupling_size_MHz": 27.8, "highest_NQR_line_MHz": 5.96}, "O1": {"Vzz_1e21_V_per_m2": 1.13, "asymmetry": 0.74, "isotope": "17O", "quadrupole_coupling_size_MHz": 0.697, "highest_NQR_line_MHz": 0.192}, "O2": {"Vzz_1e21_V_per_m2": 0.93, "asymmetry": 0.11, "isotope": "17O", "quadrupole_coupling_size_MHz": 0.573, "highest_NQR_line_MHz": 0.171}, "O3": {"Vzz_1e21_V_per_m2": -1.64, "asymmetry": 0.91, "isotope": "17O", "quadrupole_coupling_size_MHz": 1.02, "highest_NQR_line_MHz": 0.273}, "O4": {"Vzz_1e21_V_per_m2": 1.4, "asymmetry": 0.96, "isotope": "17O", "quadrupole_coupling_size_MHz": 0.865, "highest_NQR_line_MHz": 0.23}, "O5": {"Vzz_1e21_V_per_m2": 1.59, "asymmetry": 0.87, "isotope": "17O", "quadrupole_coupling_size_MHz": 0.985, "highest_NQR_line_MHz": 0.266}, "O6": {"Vzz_1e21_V_per_m2": -0.62, "asymmetry": 0.44, "isotope": "17O", "quadrupole_coupling_size_MHz": 0.383, "highest_NQR_line_MHz": 0.111}, "O7": {"Vzz_1e21_V_per_m2": 1.36, "asymmetry": 0.83, "isotope": "17O", "quadrupole_coupling_size_MHz": 0.843, "highest_NQR_line_MHz": 0.229}, "O8": {"Vzz_1e21_V_per_m2": -0.53, "asymmetry": 0.69, "isotope": "17O", "quadrupole_coupling_size_MHz": 0.328, "highest_NQR_line_MHz": 0.091}, "O9": {"Vzz_1e21_V_per_m2": 1.55, "asymmetry": 0.67, "isotope": "17O", "quadrupole_coupling_size_MHz": 0.96, "highest_NQR_line_MHz": 0.269}, "O10": {"Vzz_1e21_V_per_m2": 1.68, "asymmetry": 0.53, "isotope": "17O", "quadrupole_coupling_size_MHz": 1.04, "highest_NQR_line_MHz": 0.298}, "O11": {"Vzz_1e21_V_per_m2": -1.63, "asymmetry": 0.86, "isotope": "17O", "quadrupole_coupling_size_MHz": 1.01, "highest_NQR_line_MHz": 0.273}, "O12": {"Vzz_1e21_V_per_m2": -0.96, "asymmetry": 0.83, "isotope": "17O", "quadrupole_coupling_size_MHz": 0.593, "highest_NQR_line_MHz": 0.161}, "O13": {"Vzz_1e21_V_per_m2": 1.95, "asymmetry": 0.21, "isotope": "17O", "quadrupole_coupling_size_MHz": 1.21, "highest_NQR_line_MHz": 0.359}, "O14": {"Vzz_1e21_V_per_m2": 1.47, "asymmetry": 0.88, "isotope": "17O", "quadrupole_coupling_size_MHz": 0.909, "highest_NQR_line_MHz": 0.245}, "O15": {"Vzz_1e21_V_per_m2": 0.57, "asymmetry": 0.89, "isotope": "17O", "quadrupole_coupling_size_MHz": 0.353, "highest_NQR_line_MHz": 0.095}, "O16": {"Vzz_1e21_V_per_m2": 1.15, "asymmetry": 0.66, "isotope": "17O", "quadrupole_coupling_size_MHz": 0.71, "highest_NQR_line_MHz": 0.199}, "O17": {"Vzz_1e21_V_per_m2": 1.33, "asymmetry": 0.65, "isotope": "17O", "quadrupole_coupling_size_MHz": 0.825, "highest_NQR_line_MHz": 0.231}, "O18": {"Vzz_1e21_V_per_m2": 1.16, "asymmetry": 0.75, "isotope": "17O", "quadrupole_coupling_size_MHz": 0.719, "highest_NQR_line_MHz": 0.198}, "O19": {"Vzz_1e21_V_per_m2": 1.33, "asymmetry": 0.74, "isotope": "17O", "quadrupole_coupling_size_MHz": 0.823, "highest_NQR_line_MHz": 0.227}, "O20": {"Vzz_1e21_V_per_m2": -1.62, "asymmetry": 0.94, "isotope": "17O", "quadrupole_coupling_size_MHz": 1.0, "highest_NQR_line_MHz": 0.268}, "O21": {"Vzz_1e21_V_per_m2": -1.23, "asymmetry": 0.94, "isotope": "17O", "quadrupole_coupling_size_MHz": 0.758, "highest_NQR_line_MHz": 0.203}, "O22": {"Vzz_1e21_V_per_m2": 1.45, "asymmetry": 0.75, "isotope": "17O", "quadrupole_coupling_size_MHz": 0.9, "highest_NQR_line_MHz": 0.248}, "O23": {"Vzz_1e21_V_per_m2": 1.59, "asymmetry": 0.78, "isotope": "17O", "quadrupole_coupling_size_MHz": 0.986, "highest_NQR_line_MHz": 0.27}, "O24": {"Vzz_1e21_V_per_m2": 1.4, "asymmetry": 0.92, "isotope": "17O", "quadrupole_coupling_size_MHz": 0.869, "highest_NQR_line_MHz": 0.233}, "O25": {"Vzz_1e21_V_per_m2": 1.83, "asymmetry": 0.06, "isotope": "17O", "quadrupole_coupling_size_MHz": 1.14, "highest_NQR_line_MHz": 0.34}, "O26": {"Vzz_1e21_V_per_m2": 1.79, "asymmetry": 0.29, "isotope": "17O", "quadrupole_coupling_size_MHz": 1.11, "highest_NQR_line_MHz": 0.328}, "O27": {"Vzz_1e21_V_per_m2": 1.92, "asymmetry": 0.01, "isotope": "17O", "quadrupole_coupling_size_MHz": 1.19, "highest_NQR_line_MHz": 0.357}, "O28": {"Vzz_1e21_V_per_m2": -1.53, "asymmetry": 0.96, "isotope": "17O", "quadrupole_coupling_size_MHz": 0.945, "highest_NQR_line_MHz": 0.252}, "O29": {"Vzz_1e21_V_per_m2": -0.81, "asymmetry": 0.73, "isotope": "17O", "quadrupole_coupling_size_MHz": 0.503, "highest_NQR_line_MHz": 0.139}, "O30": {"Vzz_1e21_V_per_m2": 1.89, "asymmetry": 0.14, "isotope": "17O", "quadrupole_coupling_size_MHz": 1.17, "highest_NQR_line_MHz": 0.35}, "O31": {"Vzz_1e21_V_per_m2": 1.71, "asymmetry": 0.27, "isotope": "17O", "quadrupole_coupling_size_MHz": 1.06, "highest_NQR_line_MHz": 0.314}, "O32": {"Vzz_1e21_V_per_m2": 1.66, "asymmetry": 0.14, "isotope": "17O", "quadrupole_coupling_size_MHz": 1.03, "highest_NQR_line_MHz": 0.308}}}, "structure": {"cell": {"a": 5.959, "b": 6.074, "c": 19.993, "alpha": 98.55, "beta": 90.08, "gamma": 119.37}, "sites": [["Mg", "1a", 0, 0, 0], ["Mg", "1a", 0.0271, 0.0542, 0.5955], ["Mg", "1a", 0.1233, 0.247, 0.8748], ["Mg", "1a", 0.2463, 0.4889, 0.749], ["Mg", "1a", 0.2833, 0.5637, 0.3425], ["Mg", "1a", 0.4888, 0.9842, 0.4996], ["Mg", "1a", 0.7566, 0.5104, 0.2497], ["Mg", "1a", 0.878, 0.7536, 0.1252], ["Ti", "1a", 0.0003, 0.4965, 0.0003], ["Ti", "1a", 0.2244, 0.4469, 0.1602], ["Ti", "1a", 0.2584, 0.9951, 0.749], ["Ti", "1a", 0.2621, 0.0119, 0.2507], ["Ti", "1a", 0.3739, 0.7413, 0.623], ["Ti", "1a", 0.4675, 0.9365, 0.9079], ["Ti", "1a", 0.4874, 0.4935, 0.4987], ["Ti", "1a", 0.4971, 0.4966, 0.0009], ["Ti", "1a", 0.5289, 0.0573, 0.0924], ["Ti", "1a", 0.6268, 0.2531, 0.3742], ["Ti", "1a", 0.7205, 0.4378, 0.6515], ["Ti", "1a", 0.7365, 0.9933, 0.7482], ["Ti", "1a", 0.7532, 0.0133, 0.2502], ["Ti", "1a", 0.7793, 0.5586, 0.8422], ["Ti", "1a", 0.9676, 0.9397, 0.4056], ["Ti", "1a", 0.995, 0.4978, 0.499], ["O", "1a", 0.0585, 0.1136, 0.1854], ["O", "1a", 0.0608, 0.122, 0.697], ["O", "1a", 0.0728, 0.6624, 0.1918], ["O", "1a", 0.0859, 0.6346, 0.6877], ["O", "1a", 0.1644, 0.8455, 0.0561], ["O", "1a", 0.1763, 0.838, 0.5577], ["O", "1a", 0.1832, 0.3657, 0.0594], ["O", "1a", 0.1881, 0.382, 0.5605], ["O", "1a", 0.3026, 0.6043, 0.937], ["O", "1a", 0.3144, 0.1203, 0.4371], ["O", "1a", 0.3165, 0.1505, 0.9422], ["O", "1a", 0.3155, 0.616, 0.4428], ["O", "1a", 0.4313, 0.3659, 0.8125], ["O", "1a", 0.4321, 0.8603, 0.8087], ["O", "1a", 0.4432, 0.3554, 0.308], ["O", "1a", 0.4486, 0.8918, 0.3099], ["O", "1a", 0.5563, 0.1117, 0.6825], ["O", "1a", 0.5582, 0.6317, 0.6903], ["O", "1a", 0.5733, 0.1455, 0.1901], ["O", "1a", 0.5924, 0.6629, 0.1918], ["O", "1a", 0.655, 0.8472, 0.5619], ["O", "1a", 0.6645, 0.3534, 0.5521], ["O", "1a", 0.682, 0.8454, 0.0561], ["O", "1a", 0.6971, 0.3916, 0.0634], ["O", "1a", 0.8064, 0.1292, 0.4387], ["O", "1a", 0.811, 0.6309, 0.4363], ["O", "1a", 0.8136, 0.6268, 0.9371], ["O", "1a", 0.8336, 0.1507, 0.942], ["O", "1a", 0.9171, 0.3557, 0.3074], ["O", "1a", 0.9353, 0.3676, 0.8119], ["O", "1a", 0.9379, 0.8748, 0.815], ["O", "1a", 0.9393, 0.8772, 0.3115]], "relaxed_in": "r²SCAN+U (U = 1.4 eV on Ti)", "starting_structure": "a calculated one from the Materials Project"}, "ground_state": {"method": "r²SCAN+U", "program": "dft", "energy_above_hull_meV_per_atom": 57, "magnetic_order": "ferrimagnetic", "kind_of_order_is_decided_in_this_method": false}, "notes_on_the_results": {"notes": ["Where the asymmetry is near 1, Vzz's sign and axis say little.", "The remaining notes are on the crystal's structure and ground state.", "The crystal's relaxation began in space group Cm with 56 atoms in the primitive cell, and didn't keep that symmetry.", "The crystal lies 57 meV per atom above another structure of this formula, one from the Materials Project in space group P4_1.", "The magnetic order is undecided, since the lowest states are too close to rank with confidence.", "Against the structure on which the magnetic orders were first compared, the lowest one's relaxation shifts atoms by up to 0.09 Å.", "The electrons with a U may settle in several states, and this is the lowest that a search found in this cell."]}, "run_times": {"this_property": ["r²SCAN+U single point with electric field gradients (56 atoms, 84 k-points, spin-polarised): 15 min on 16 vCPUs (Intel Xeon)."]}}